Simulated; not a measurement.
{"formula": "RaMnP2O7", "space_group": "P-1", "property": "altermagnetism and spin splitting", "method": {"name": "r²SCAN+U (U = 1.7 eV on Mn)", "program": "dft", "known_error": "Its classing of a given order agreed with a second analysis for all 137 antiferromagnets in our tests, so it is as sure as the calculated order and structure."}, "notes": ["In the calculated order, spins are opposed in all of the Mn–Mn pairs at 3.39 Å and in none at 4.16 Å. The real crystal's pattern can be another.", "The values leave out spin–orbit coupling.", "The remaining notes are on the crystal's structure and ground state.", "Nearly all the compounds of Ra from which the hull is built are copies of like elements' compounds, so a missing competing phase is likelier than usual.", "In our tests on oxides of divalent Mn or Ni, the gap in r²SCAN with a U was mostly too narrow, by up to 1.8 eV.", "r²SCAN+U can choose the wrong magnetic order, or give one to a crystal that really has none."], "values": {"is_altermagnet": false, "largest_spin_moment_within_a_sphere_μB": 4.18}, "structure": {"cell": {"a": 5.48, "b": 7.416, "c": 7.749, "alpha": 102.53, "beta": 91.03, "gamma": 93.05}, "sites": [["Ra", "2i", 0.2183, 0.2728, 0.4326], ["Mn", "2i", 0.2074, 0.116, 0.8983], ["P", "2i", 0.2853, 0.6843, 0.9033], ["P", "2i", 0.2861, 0.767, 0.2853], ["O", "2i", 0.0622, 0.8844, 0.2995], ["O", "2i", 0.0971, 0.8348, 0.9072], ["O", "2i", 0.2231, 0.514, 0.7646], ["O", "2i", 0.2656, 0.6277, 0.0932], ["O", "2i", 0.2835, 0.6499, 0.4222], ["O", "2i", 0.4572, 0.2281, 0.1033], ["O", "2i", 0.4774, 0.1125, 0.7056]], "relaxed_in": "r²SCAN+U (U = 1.7 eV on Mn)", "starting_structure": "a guess, made by putting other elements into another crystal's structure, with its cell estimated from like compounds, by learned potentials and a fit to DFT's volumes"}, "ground_state": {"method": "r²SCAN+U", "program": "dft", "energy_above_hull_meV_per_atom": 0, "magnetic_order": "antiferromagnetic"}, "notes_on_the_results": {"notes": ["It isn't an altermagnet, since a translation takes one spin's atoms to the other's, which makes the two spins' bands the same at every k-point. None of the orders that were searched is one."]}}